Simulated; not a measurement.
{"formula": "NaCaNpCl6", "space_group": "P-31c", "property": "band gap", "method": {"name": "HSE06, without phonons or spin–orbit coupling", "program": "dft", "known_error": "We have no test on such magnets, and in our tests on four magnetic dioxides of actinides HSE06 missed the measured gap by 0.3 eV on average."}, "notes": ["The least direct gap is taken within one spin.", "Spin–orbit coupling, which is left out, splits a partly filled f shell, and may change this gap markedly.", "The remaining notes are on the crystal's structure and ground state.", "A partly filled 5f shell has several states in r²SCAN, and a calculation can end in one that is up to 0.1 eV per atom above the lowest, with another gap and another ranking of the magnetic orders.", "The ground state's moments on neptunium are the spins alone, without the orbital moments that spin–orbit coupling brings. The real moments on neptunium, and their order, may be quite different, or they may vanish.", "r²SCAN puts the filled 5f levels of neptunium too high and the empty ones too low, so the real gap may be much wider than r²SCAN's, as it was by 1.5 to 2 eV in our tests of three dioxides.", "r²SCAN+rVV10 can choose the wrong magnetic order, or give one to a crystal that really has none."], "caution": "Some of these results are doubtful; see the notes after them.", "structure": {"cell": {"a": 7.039, "c": 11.773}, "sites": [["Na", "2b", 0, 0, 0], ["Ca", "2c", "1/3", "2/3", 0.25], ["Np", "2d", "2/3", "1/3", 0.25], ["Cl", "12i", -0.0032, 0.3404, 0.6264]], "relaxed_in": "r²SCAN+rVV10", "starting_structure": "a calculated one from the Alexandria database"}, "values": {"band_gap_eV": 3.94, "gap_type": "indirect, but nearly direct", "valence_top_at": "Γ", "conduction_bottom_at": "L", "least_direct_gap_eV": 3.96, "least_direct_gap_at": "Γ", "band_gap_with_spin_orbit_eV": null}, "ground_state": {"method": "r²SCAN+rVV10", "program": "dft", "energy_above_hull_meV_per_atom": 69, "band_gap_eV": 2.0, "band_gap_with_spin_orbit_eV": 1.82, "magnetic_order": "ferromagnetic", "kind_of_order_is_decided_in_this_method": false}, "notes_on_the_results": {"notes": ["Both edges belong to the majority spin.", "HSE06's state is the lower of two that were found with the d or f orbitals filled differently, by 107 meV per atom.", "HSE06 with spin–orbit coupling isn't set up here for magnets. The change that the coupling makes in r²SCAN+rVV10 would leave a gap of 3.77 eV, but what it does to this partly filled shell there needn't hold in HSE06.", "The remaining notes are on the crystal's structure and ground state.", "The magnetic order is undecided, since the lowest states are too close to rank with confidence. The spins lie 7.0 Å or more apart and hardly couple, so they would be paramagnetic at all but the lowest temperatures."]}, "run_times": {"this_property": ["HSE06 single point with band energies (18 atoms, 18 k-points, bands at 4 k-points, spin-polarised): 8.3 min on 16 vCPUs (Intel Xeon).", "HSE06 single point with band energies (18 atoms, 18 k-points, bands at 4 k-points, spin-polarised): 3.7 min on 32 vCPUs (Intel Xeon).", "PBEsol+U single point, 2 runs (18 atoms, 2×2×2 k-mesh, spin-polarised): 14 s to 2.8 min each on 4 vCPUs (Intel Xeon).", "PBEsol+U search for the lowest filling of the orbitals (18 atoms, 2×2×2 k-mesh, spin-polarised, light settings): 99 s on 4 vCPUs (Intel Xeon).", "Together these used 4.5 vCPU-hours."]}}